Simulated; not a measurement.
{"formula": "HfRuIn5", "space_group": "P4/mmm", "property": "relaxed structure and formation energy", "method": {"name": "r²SCAN", "program": "dft", "known_error": "On alloys and other crystals with few anions or none in our tests, it missed measured formation enthalpies by 0.05 eV per atom and volumes by 1.5% on average. Its competing phases and elements may have used any of our builds. Put on one zero, their energies agreed within 0.13 meV per atom in nine of ten, but about one magnetic run in fifty ended in another state."}, "notes": ["A learned potential took the relaxation's first steps, and DFT finished it. No distortion of lower symmetry was looked for, except any that an order of spins or orbitals brings, so the crystal may be unstable against one.", "The values with spin–orbit coupling rest on a further run, with no atom moved. All the others leave it out.", "The hull is built from a list of measured and predicted phases of these elements, in the same method. Most of those were relaxed by a learned potential and then loosely by DFT, which in a few left the potential's cell as it was.", "In our tests the cohesive energies of 22 transition metals missed by 0.4 eV per atom on average, and a compound carries its elements' errors in proportion.", "The states at the Fermi level are averaged over about 0.1 eV.", "A label such as In1 counts that element's sites, in the structure's order.", "The formation energy is relative to hcp Hf, hcp Ru and tetragonal In.", "Our list of phases has no other structure of this formula, so none was compared."], "values": {"formation_energy_eV_per_atom": -0.162, "energy_above_hull_meV_per_atom": 101, "cohesive_energy_eV_per_atom": 3.68, "band_gap_eV": 0.0, "states_at_fermi_level_per_eV_per_atom": 0.42, "unenhanced_sommerfeld_coefficient_mJ_per_K2_per_mol_of_atoms": 1.0, "density_g_per_cm3": 9.43, "volume_Å3_per_atom": 21.48, "magnetic_order": "none", "formation_energy_with_spin_orbit_eV_per_atom": -0.165, "band_gap_with_spin_orbit_eV": 0.0, "states_at_fermi_level_with_spin_orbit_per_eV_per_atom": 0.42, "dimensions_of_bonding": 3, "is_polar": false, "nearest_neighbours_Å": {"Ru–In": 2.72, "In–In": 2.98, "Hf–In": 3.13}, "neighbours": {"Hf": "12 In (8 at 3.13 and 4 at 3.21 Å)", "Ru": "8 In at 2.72 Å [cube]", "In1": "8 In at 3.13 Å and 4 Hf at 3.21 Å [cuboctahedron]", "In2": "2 Ru at 2.72 Å, 7 In (1 at 2.98, 2 at 3.13 and 4 at 3.21 Å) and 2 Hf at 3.13 Å"}, "shortest_distances_of_other_pairs_Å": {"Hf–Ru": 3.65}, "lowest_mixture_of_other_formulas": [{"formula": "RuIn3", "space_group": "P4_2/mnm", "share_of_atoms": 0.519, "formation_energy_eV_per_atom": -0.243, "structure_is_from": "the Materials Project"}, {"formula": "Hf2In5", "space_group": "P4/mbm", "share_of_atoms": 0.455, "formation_energy_eV_per_atom": -0.251, "structure_is_from": "the Materials Project"}, {"formula": "HfRu", "space_group": "Pm-3m", "share_of_atoms": 0.026, "formation_energy_eV_per_atom": -0.864, "structure_is_from": "the Materials Project"}], "energy_above_that_mixture_meV_per_atom": 101}, "structure": {"cell": {"a": 4.538, "c": 7.303}, "sites": [["Hf", "1a", 0, 0, 0], ["Ru", "1b", 0, 0, 0.5], ["In", "1c", 0.5, 0.5, 0], ["In", "4i", 0, 0.5, 0.2957]], "relaxed_in": "r²SCAN", "before_relaxation": {"source": "a guess, made by putting other elements into a known structure and scaling its cell", "space_group": "P4/mmm", "cell": {"a": 4.524, "c": 7.405}, "sites": [["Hf", "1a", 0, 0, 0], ["Ru", "1b", 0, 0, 0.5], ["In", "1c", 0.5, 0.5, 0], ["In", "4i", 0, 0.5, 0.3074]]}}, "notes_on_the_results": {"notes": ["No lower state came from starting with parallel or opposed spins."]}, "run_times": {"relaxation_and_ground_state": ["The learned potential PET-MAD, first guess at the structure, which DFT may not use (7 atoms): 10 s on 4 vCPUs (AMD EPYC).", "r²SCAN single point, 10 runs: from 7 s (7 atoms, 216 k-points, light settings) to 23 s (14 atoms, 128 k-points, spin-polarised, light settings) on 4 vCPUs (AMD EPYC), summing to 2.2 min.", "r²SCAN relaxation (7 atoms, 256 k-points, 5 steps): 15 s on 4 vCPUs (AMD EPYC).", "r²SCAN single point with band energies (7 atoms, 294 k-points, bands at 157 k-points): 14 s on 4 vCPUs (AMD EPYC).", "r²SCAN single point with density of states (7 atoms, 128 k-points, 1,024-point k-mesh for the density of states): 15 s on 4 vCPUs (AMD EPYC).", "r²SCAN+SOC single point with density of states (7 atoms, 128 k-points, 1,024-point k-mesh for the density of states): 16 s on 16 vCPUs (AMD EPYC).", "Together these used 17 vCPU-minutes."]}}